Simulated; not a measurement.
{"material": "amorphous Si₀.₈Ge₀.₂O₁.₇₁N₀.₁₉ on 4H-SiC", "family": "amorphous insulators on GaN and silicon carbide", "design": {"channel": "4H-SiC", "host": "Si", "guest": "Ge", "share": 0.2, "nitrogen": 0.1}, "what": "band alignment of amorphous Si₀.₈Ge₀.₂O₁.₇₁N₀.₁₉ on 4H-SiC(0001)", "method": "The line-up is the mean of 10 stacks in r²SCAN, and the insulator's edges are the median of 5 vibrating cells in dielectric-dependent PBE0. All were quenched with the learned potential PET-MAD. The channel's edges are HSE06's, with spin–orbit coupling. The code is our DFT code, but for the channel's lattice and spin–orbit shift and the permittivity, which are VASP's. The interfaces are abrupt, with no interlayer. A stack has a gap if r²SCAN gives it over 0.3 eV at its one k-point. The others are averaged in, and the barriers are unsound if they are the majority. The optical permittivity is from r²SCAN in VASP.", "check_against_measurements": {"summary": "Barriers for holes were compared with 18 photoemission values from three groups, mostly of simple oxides on GaN. A change of insulator within one group's values was 0.63 eV off, against 1.03 eV for predicting no change, but among the metal oxides alone it was hardly better than predicting no change. Barriers for electrons failed the same check (1.6 eV off, no better than no change), and oxynitrides, the interface's own dipole and the other properties are unchecked.", "properties": {"barrier for holes": {"bar": "missed, with an error in a change of 0.63 eV, where 0.5 was allowed and predicting no change gives 1.03", "least_change_taken_as_resolved": "0.65 eV"}}, "failed": {"barrier for electrons": "an error in a change of 1.63 eV, against a bar of 0.50 and 1.60 for predicting no change"}}, "known_limit": "Against 12 measured cases on GaN and SiC, ten of this method's conduction edges were within about 0.8 eV, as often high as low. MgO's was about 3 eV too low, and that of an oxide of Al and Ti 1.5 eV too high. So a change in the barrier for electrons between insulators was no better than predicting none.", "caveats": ["By our own rule, a cell is partly crystallised if its cations' strongest Bragg peak is over half a perfect crystal's. Glassy ones have 0.15 to 0.4 of it, and some lie between.", "The hybrid's gaps of these glasses can miss those of real films by about 2 eV either way. Silica's is 9.9 eV against a measured 8.9 (Afanas'ev and Stesmans, 2000), and MgO's barriers on GaN are 2.3 eV for holes and 0.1 for electrons, against a measured 1.2 and 2.8 (Supardan and colleagues, 2019)."], "against_photoemission": "This very pair wasn't compared. In the check's SiO₂ on 4H-SiC, the insulator's conduction edge over the channel's valence edge is 0.13 eV above one group's measured value, and the barrier for holes is 0.88 eV above one group's measured value. Nitrogen moves the valence edge, and this design may miss by another amount.", "percent_of_stacks_with_a_gap": 70.0, "channel_gap_ev": 3.137, "values": {"electron_barrier_ev": 1.833, "hole_barrier_ev": 2.531, "insulator_gap_ev": 7.502, "density_g_cm3": 2.567, "optical_permittivity": 2.36}, "standard_errors_of_sampling": {"electron_barrier_ev": 0.279, "hole_barrier_ev": 0.348, "insulator_gap_ev": 0.341, "density_g_cm3": 0.031, "optical_permittivity": 0.018}, "partly_crystallised_but_counted_with_the_rest": {"stacks": "0 of 10", "cells_of_the_glass": "0 of 5"}, "definitions": "The barrier for holes is the channel's valence edge less the insulator's, and that for electrons is the insulator's conduction edge less the channel's. By our own rule, the glass's valence edge passes over one filled level for every 20 anions, which in oxides usually puts it 0.2 to 0.7 eV under the highest, and with nitrogen can put it further. Its conduction edge passes over up to as many empty levels that are spread over fewer than ten atoms.", "run_times": ["r²SCAN and HSE06 on the channel's crystal in our DFT code (8 atoms): 8 s on 16 vCPUs (Intel Xeon).", "melt, quench and vibrations of the glass with PET-MAD, 6 runs (116 atoms): 2,434 to 2,591 s each on 4 vCPUs (AMD EPYC).", "r²SCAN relaxation of the glass in our DFT code, with no result: 590 s on 16 vCPUs (AMD EPYC).", "r²SCAN relaxation of the glass in our DFT code, 5 runs (116 atoms): 191 to 899 s each on 16 vCPUs (AMD EPYC).", "levels of the glass in our DFT code, once with HSE06 and twice with dielectric-dependent PBE0, 5 runs (116 atoms): 229 to 777 s each on 16 vCPUs (AMD EPYC, Intel Xeon).", "melt and quench of the insulator on the channel with PET-MAD, 10 runs (281 atoms): 717 to 2,177 s each on 16 vCPUs (AMD EPYC, Intel Xeon).", "r²SCAN relaxation of the stack in our DFT code, 10 runs (377 atoms): 164 to 499 s each on 16 vCPUs (AMD EPYC, Intel Xeon)."]}